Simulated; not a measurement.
{"property": "migration barrier, by several methods", "host": "ZrO2", "host_structure": "monoclinic", "defect": "interstitial Cu", "charge": 2, "unpaired_electrons": 1, "definition": "The highest point of the lowest path that was found on which the guest can travel without end in at least one direction, counted from the defect's lowest form (a form is a relaxed local minimum), at a fixed charge and spin. As for diffusion in equilibrium, the path needn't pass through that form, though a guest that starts there has to get out of it first. The guest may take a host atom's site while that atom stays beside it (within 3.3 Å for the lowest form, unless the path has a lower one, and about 4.7 Å on the way, or 0.3 Å more in the larger cell). It leaves out the energy to form the defect, and any trapping at others. That path is r²SCAN's, for travel in all three dimensions, to within about 0.05 eV. A rough first look in r²SCAN tried the charges +2, +1 and 0. This one was taken as the lowest of those over part of the gap. It needn't be the stable one at a given Fermi level.", "in_every_method": "The structures are r²SCAN's, in fixed supercells on the host's r²SCAN lattice, and the other methods' values are at those. A method shares the doubts of those that it builds on. There is no zero-point, thermal or spin–orbit term, and the two functionals have no added dispersion term. The number of unpaired electrons is held. A charged cell has a uniform background, and no correction, which would nearly cancel in a barrier.", "check_against_measurements": "The only measured barriers of interstitials in oxides were of H, Li and He in TiO₂, SnO₂ and In₂O₃. The methods agreed far better with each other than with those. The search can miss a lower form or path, which no later method would mend, and a measured barrier can include trapping or be along a harder direction.", "methods": [{"method": "r²SCAN", "program": "dft", "how": "Plane-wave PAW DFT, on the host's r²SCAN lattice, with the supercell fixed and all atoms free. Forms were relaxed from many starts and joined by climbing-image elastic bands, in r²SCAN at 420 eV, in 96 sites with one mean-value k-point. The search then went on from its low forms and hops in 240 sites with the Γ point. In all it took 106 relaxations and 58 bands in r²SCAN. r²SCAN's barrier is from single points on the deciding structures, at 520 eV with one mean-value k-point. Those runs were made earlier, and aren't among the times below.", "known_error": "It missed 5 measured barriers in oxides by 0.42 eV on average (at worst 1.16 too low).", "barrier_eV": 2.97}, {"method": "HSE06", "program": "dft", "how": "r²SCAN's value, plus the change from r²SCAN to HSE06 in self-consistent single points, in 96 sites at 520 eV with one mean-value k-point.", "known_error": "It missed 5 measured barriers in oxides by 0.44 eV on average (at worst 1.17 too low).", "doubts": ["Some of these results are doubtful; see the notes after them."], "barrier_eV": 3.04, "notes_on_the_results": {"doubts": ["In earlier runs, with structures that HSE06 relaxed itself, its barrier was 2.87 eV, so r²SCAN's may not suit this or the later methods."]}}, {"method": "RPA+ on r²SCAN's orbitals", "program": "dft", "how": "r²SCAN's value, plus the change from r²SCAN to exact exchange with random-phase correlation and a local short-range correction, evaluated once on r²SCAN's orbitals. That is for the whole cell of 96 sites at 500 eV, without the cores' correlation, at the one k-point (½, ½, 0).", "known_error": "It missed 5 measured barriers in oxides by 0.47 eV on average (at worst 1.16 too low). Another k-point moved its change by up to 0.24 eV in a test with a small gap, and by 0.03 or less in four others.", "barrier_eV": 3.14, "each_run_with_its_scf": ["40.2 minutes on 32 vCPUs, with 33 GiB", "42.2 minutes on 32 vCPUs, with 33 GiB"]}, {"method": "RPA+ on HSE06's orbitals", "program": "dft", "how": "HSE06's value, plus the change from HSE06 to exact exchange with random-phase correlation and a local short-range correction, evaluated once on HSE06's orbitals. That is for the whole cell of 96 sites at 500 eV, without the cores' correlation, at the one k-point (½, ½, 0).", "known_error": "It missed 5 measured barriers in oxides by 0.47 eV on average (at worst 1.16 too low). Other k-points moved its change by up to 0.05 eV in five hops in Si and Ge.", "barrier_eV": 3.2, "each_run_with_its_scf": ["60.1 minutes on 60 vCPUs, with 48 GiB", "67.1 minutes on 60 vCPUs, with 48 GiB"]}, {"method": "CCSD(T) embedded in RPA+", "program": "dft", "how": "The value in RPA+ on HSE06's orbitals, plus the change when coupled cluster with singles, doubles and perturbative triples replaces it for a region around the defect, in the same cell and at the same k-point. It keeps about 8 to 11 virtual natural orbitals for each occupied one, with an MP2 correction for more. The rest of the crystal stays in RPA+.", "known_error": "It missed 5 measured barriers in oxides by 0.46 eV on average (at worst 1.13 too low). A larger region or more virtual orbitals moved it by up to 0.03 eV in five simple closed-shell hops.", "why_null": "It wasn't run, since a region of whole shells, with all the nearest neighbours of the atoms that change, would have over about 33 occupied orbitals, the limit that was set for these machines' memory.", "barrier_eV": null}], "structures": {"about": "r²SCAN's places in the smaller cell, in Å, of the atoms near the change, at the minimum and then at the saddle, where like atoms are paired by nearness. The saddle needn't lie beside the minimum, so the arrows needn't show a single hop, and an atom's periodic image may be nearer to the guest than the place that is shown.", "unit_cell_ang": [[5.154, 0.0, 0.0], [0.0, 5.226, 0.0], [-0.872, 0.0, 5.259]], "supercell_ang": [[-1.744, 0.0, 10.518], [9.436, 0.0, 5.259], [-0.872, 10.451, 5.259]], "atoms": ["Cu 0.00 0.00 0.00 → -0.78 -1.60 0.46", "O -2.35 -1.25 0.15 → -2.50 -1.07 0.23", "O 0.00 -0.83 1.73 → 0.14 -0.76 1.83", "O 0.50 -1.65 -0.82 → 0.51 -1.85 -0.86", "O -0.47 -3.47 0.81 → -0.42 -3.43 0.80", "O -0.49 1.65 0.82 → -0.51 1.80 0.85", "O 0.00 0.83 -1.73 → -0.09 0.79 -1.74", "Zr -1.26 -2.85 -1.10 → -1.25 -3.06 -1.39", "Zr 1.30 -2.45 1.10 → 1.50 -2.47 1.14", "Zr -1.93 0.22 1.69 → -1.76 0.44 1.68", "Zr 1.93 -0.22 -1.69 → 1.71 -0.19 -1.55", "O 2.35 1.25 -0.15 → 2.34 1.26 -0.11", "Zr -1.29 2.45 -1.10 → -1.24 2.39 -1.11", "O -2.81 -1.33 2.81 → -2.77 -1.30 2.79", "O -2.81 -3.95 -0.10 → -2.73 -3.93 -0.19", "O -2.85 1.28 -0.05 → -2.84 1.35 -0.09", "O 2.86 -1.28 0.05 → 2.84 -1.27 0.10", "O -1.89 -1.34 -2.48 → -1.92 -1.41 -2.50"]}, "run_times": ["r²SCAN single point, in the DFT code, 2 runs (97 atoms): 27 to 29 s each on 16 vCPUs (AMD EPYC).", "HSE06 single point, in the DFT code, 2 runs (97 atoms): 145 to 228 s each on 16 vCPUs (AMD EPYC).", "RPA+ single point on r²SCAN's orbitals, in the DFT code, 2 runs (97 atoms): 2,415 to 2,537 s each on 32 vCPUs (AMD EPYC).", "RPA+ single point on HSE06's orbitals, in the DFT code, 2 runs (97 atoms): 3,611 to 4,029 s each on 60 vCPUs (Intel Xeon)."]}